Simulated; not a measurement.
{"formula": "TiVPtZn", "space_group": "F-43m", "property": "relaxed structure and formation energy", "method": {"name": "r²SCAN", "program": "dft", "known_error": "On magnetic metals in our tests, it missed measured formation enthalpies by 0.08 eV per atom and volumes by 2% on average. Its competing phases and elements may have used any of our builds. Put on one zero, their energies agreed within 0.13 meV per atom in nine of ten, but about one magnetic run in fifty ended in another state."}, "notes": ["A learned potential took the relaxation's first steps, and DFT finished it. No distortion of lower symmetry was looked for, except any that an order of spins or orbitals brings, so the crystal may be unstable against one.", "The values with spin–orbit coupling rest on a further run, with no atom moved and the spins started along c. All the others leave it out.", "The hull is built from a list of measured and predicted phases of these elements, in the same method. Most of those were relaxed by a learned potential and then loosely by DFT, which in a few left the potential's cell as it was.", "In our tests the cohesive energies of 22 transition metals missed by 0.4 eV per atom on average, and a compound carries its elements' errors in proportion.", "Our list of phases has no other structure of this formula, so none was compared.", "r²SCAN can give a metal moments that are too large, or that the real one lacks, and can choose the wrong order."], "caution": "Some of these results are doubtful; see the notes after them.", "values": {"formation_energy_eV_per_atom": -0.648, "energy_above_hull_meV_per_atom": 0, "cohesive_energy_eV_per_atom": 4.78, "band_gap_eV": 0.0, "states_at_fermi_level_per_eV_per_atom": 0.02, "unenhanced_sommerfeld_coefficient_mJ_per_K2_per_mol_of_atoms": 0.05, "density_g_per_cm3": 10.17, "volume_Å3_per_atom": 14.66, "magnetic_order": "ferromagnetic", "kind_of_order_is_decided_in_this_method": true, "net_moment_μB_per_formula_unit": 3.0, "formation_energy_with_spin_orbit_eV_per_atom": -0.645, "band_gap_with_spin_orbit_eV": 0.0, "states_at_fermi_level_with_spin_orbit_per_eV_per_atom": 0.03, "dimensions_of_bonding": 3, "is_polar": false, "nearest_neighbours_Å": {"Ti–Pt": 2.67, "Ti–V": 2.67, "V–Zn": 2.67}, "neighbours": {"Ti": "4 V at 2.67 Å, 4 Pt at 2.67 Å and 6 Zn at 3.08 Å", "V": "4 Ti at 2.67 Å, 4 Zn at 2.67 Å and 6 Pt at 3.08 Å", "Pt": "4 Ti at 2.67 Å, 4 Zn at 2.67 Å and 6 V at 3.08 Å", "Zn": "4 V at 2.67 Å, 4 Pt at 2.67 Å and 6 Ti at 3.08 Å"}, "lowest_mixture_of_other_formulas": [{"formula": "TiPtZn", "space_group": "Cmcm", "share_of_atoms": 0.529, "formation_energy_eV_per_atom": -0.786, "structure_is_by_analogy": true}, {"formula": "V13Pt3", "space_group": "Fm-3", "share_of_atoms": 0.262, "formation_energy_eV_per_atom": -0.419, "structure_is_from": "our own calculations"}, {"formula": "TiZn2", "space_group": "P6_3/mmc", "share_of_atoms": 0.111, "formation_energy_eV_per_atom": -0.29, "structure_is_from": "the Materials Project"}, {"formula": "Ti3V3Pt2", "space_group": "R32", "share_of_atoms": 0.098, "formation_energy_eV_per_atom": -0.61, "structure_is_from": "OQMD"}], "energy_above_that_mixture_meV_per_atom": -31}, "structure": {"cell": {"a": 6.167}, "sites": [["Ti", "4a", 0, 0, 0], ["V", "4c", 0.25, 0.25, 0.25], ["Pt", "4d", 0.75, 0.75, 0.75], ["Zn", "4b", 0.5, 0.5, 0.5]], "relaxed_in": "r²SCAN", "before_relaxation": {"source": "a calculated one from the Alexandria database", "space_group": "F-43m", "cell": {"a": 6.203}, "sites": [["Ti", "4a", 0, 0, 0], ["V", "4c", 0.25, 0.25, 0.25], ["Pt", "4d", 0.75, 0.75, 0.75], ["Zn", "4b", 0.5, 0.5, 0.5]]}}, "notes_on_the_results": {"notes": ["The states at the Fermi level are averaged over about 0.1 eV. Its bands overlap so little that this average may be what gives it most of them, so they and the Sommerfeld coefficient are only rough.", "The formation energy is relative to ω-Ti (lower in r²SCAN than its usual form), bcc V, fcc Pt and hcp Zn.", "It has no gap, as the valence and conduction bands overlap, by at least 0.05 eV.", "With spin–orbit coupling it has no gap, as the valence and conduction bands, of both spins together, overlap by at least 0.02 eV. Without it there is none, as they overlap by at least 0.05 eV. The two overlaps come from different k-points, so a change in them needn't all be the coupling's."]}, "run_times": {"relaxation_and_ground_state": ["The learned potential PET-OMat, first guess at the structure, which DFT may not use (4 atoms): 7 s on 4 vCPUs (Intel Xeon).", "r²SCAN single point, 7 runs: from 4 s (4 atoms, 9×9×9 k-mesh, light settings) to 19 s (8 atoms, 512 k-points, spin-polarised, light settings) on 4 vCPUs, summing to 78 s.", "r²SCAN single point, 3 runs (16 atoms, spin-polarised): from 9 s (256 k-points, light settings) to 31 s (1,024 k-points) on 16 vCPUs (AMD EPYC), summing to 49 s.", "r²SCAN relaxation (4 atoms, 9×9×9 k-mesh, spin-polarised, 5 steps): 10 s on 4 vCPUs (Intel Xeon).", "r²SCAN relaxation, 4 runs (spin-polarised): from 5 s (4 atoms, 15×15×15 k-mesh, 2 steps) to 14 s (8 atoms, 392 k-points, 5 steps) on 16 vCPUs (AMD EPYC), summing to 42 s.", "r²SCAN single point with band energies, 5 runs (4 atoms, 16×16×16 k-mesh, spin-polarised): from 22 s (bands at 10 k-points) to 58 s (bands at 46 k-points) on 4 vCPUs, summing to 2.8 min.", "r²SCAN single point with band energies (4 atoms, 16×16×16 k-mesh, bands at 376 k-points, spin-polarised): 11 s on 16 vCPUs (AMD EPYC).", "r²SCAN single point with density of states (4 atoms, 13×13×13 k-mesh, spin-polarised): 18 s on 4 vCPUs (AMD EPYC).", "r²SCAN+SOC single point with density of states (4 atoms, 13×13×13 k-mesh): 29 s on 16 vCPUs (AMD EPYC).", "r²SCAN+SOC single point with band energies (4 atoms, 13×13×13 k-mesh, bands at 16 k-points): 3.1 min on 4 vCPUs (Intel Xeon).", "Together these used 66 vCPU-minutes."]}}